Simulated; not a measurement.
{"series": "Ge in silicides, on a non-metal's site", "what_changes": "the host", "about": "These values are gathered from the members' own records, and the series may have further members that aren't given here. A pair of members is compared in the methods that have both. The methods disagree on it if two put it in opposite orders, each by more than any stated margin, and it's otherwise too close to tell if one is within that margin. Signs are counted likewise. A percentage is null where the mean size is within the margin. Agreement between methods doesn't show that they're right.", "quantities": [{"quantity": "the solution energy from the guest's element, with the replaced atom going to its own pure element, in eV", "methods_and_checks": [{"for": ["C49 TiSi₂ (Si site)", "TiSi (Si site)", "TiSi₂ (Si site)", "Ti₅Si₃ (Si site)", "CoSi₂ (Si site)", "NiSi (Si site)", "NiSi₂ (Si site)", "Ni₂Si (Si site)", "Ni₃Si (Si site)", "ZrSi₂ (Si site)", "NbSi₂ (Si site)", "MoSi₂ (Si site)", "Mo₃Si (Si site)", "CsCl-type RuSi (Si site)", "RhSi (Si site)", "Pd₂Si (Si site)", "TaSi₂ (Si site)", "WSi₂ (Si site)", "IrSi (Si site)"], "about": "Calculated in the DFT code at 0 K, at r²SCAN's structures, which began from a learned potential's search. The other methods are single points. These solution energies haven't been checked against measurements."}, {"for": ["VSi₂ (Si site)", "CoSi (Si site)"], "about": "The other methods are single points. These solution energies haven't been checked against measurements."}], "members": [{"member": "C49 TiSi₂ (Si site)", "r²SCAN": 0.32, "PBEsol": 0.33, "RPBE": 0.35, "optB86b-vdW": 0.26}, {"member": "TiSi (Si site)", "r²SCAN": 0.4, "PBEsol": 0.4, "RPBE": 0.45, "optB86b-vdW": 0.36}, {"member": "TiSi₂ (Si site)", "r²SCAN": 0.32, "PBEsol": 0.32, "RPBE": 0.33, "optB86b-vdW": 0.25}, {"member": "Ti₅Si₃ (Si site)", "r²SCAN": 0.15, "PBEsol": 0.17, "RPBE": 0.23, "optB86b-vdW": 0.13}, {"member": "VSi₂ (Si site)"}, {"member": "CoSi (Si site)"}, {"member": "CoSi₂ (Si site)", "r²SCAN": 0.77, "PBEsol": 0.74, "RPBE": 0.72, "optB86b-vdW": 0.68}, {"member": "NiSi (Si site)", "r²SCAN": 0.52, "PBEsol": 0.53, "RPBE": 0.48, "optB86b-vdW": 0.43}, {"member": "NiSi₂ (Si site)", "r²SCAN": 0.54, "PBEsol": 0.49, "RPBE": 0.44, "optB86b-vdW": 0.4}, {"member": "Ni₂Si (Si site)", "r²SCAN": 0.87, "PBEsol": 0.84, "RPBE": 0.78, "optB86b-vdW": 0.74}, {"member": "Ni₃Si (Si site)", "r²SCAN": 0.8, "PBEsol": 0.78, "RPBE": 0.7, "optB86b-vdW": 0.66}, {"member": "ZrSi₂ (Si site)", "r²SCAN": 0.07, "PBEsol": 0.11, "RPBE": 0.12, "optB86b-vdW": 0.06}, {"member": "NbSi₂ (Si site)", "r²SCAN": 0.42, "PBEsol": 0.42, "RPBE": 0.44, "optB86b-vdW": 0.35}, {"member": "MoSi₂ (Si site)", "note": "Its own record lists a doubt.", "r²SCAN": 0.71, "PBEsol": 0.67, "RPBE": 0.7, "optB86b-vdW": 0.6}, {"member": "Mo₃Si (Si site)", "r²SCAN": 0.7, "PBEsol": 0.68, "RPBE": 0.7, "optB86b-vdW": 0.61}, {"member": "CsCl-type RuSi (Si site)", "r²SCAN": 1.0, "PBEsol": 0.94, "RPBE": 0.9, "optB86b-vdW": 0.82}, {"member": "RhSi (Si site)", "r²SCAN": 0.65, "PBEsol": 0.67, "RPBE": 0.63, "optB86b-vdW": 0.57}, {"member": "Pd₂Si (Si site)", "r²SCAN": 0.38, "PBEsol": 0.46, "RPBE": 0.36, "optB86b-vdW": 0.35}, {"member": "TaSi₂ (Si site)", "r²SCAN": 0.51, "PBEsol": 0.5, "RPBE": 0.53, "optB86b-vdW": 0.43}, {"member": "WSi₂ (Si site)", "note": "Its own record lists a doubt.", "r²SCAN": 0.8, "PBEsol": 0.76, "RPBE": 0.79, "optB86b-vdW": 0.69}, {"member": "IrSi (Si site)", "r²SCAN": 0.8, "PBEsol": 0.8, "RPBE": 0.78, "optB86b-vdW": 0.72}]}, {"quantity": "the migration barrier of the guest and a vacancy as a pair, along the easiest direction, in eV", "methods_and_checks": [{"for": ["C49 TiSi₂ (Si site)", "TiSi (Si site)", "TiSi₂ (Si site)", "ZrSi₂ (Si site)", "NbSi₂ (Si site)", "MoSi₂ (Si site)", "CsCl-type RuSi (Si site)", "RhSi (Si site)", "TaSi₂ (Si site)", "WSi₂ (Si site)", "IrSi (Si site)"], "about": "Calculated in the DFT code at 0 K, at r²SCAN's structures, which began from a learned potential's search. The other methods are single points. In compounds, activation energies were on average 51% off the measured ones, and 9 of 10 were too high. That misses our mark for the values."}, {"for": ["VSi₂ (Si site)", "CoSi (Si site)"], "about": "The other methods are single points. In compounds, activation energies were on average 51% off the measured ones, and 9 of 10 were too high. That misses our mark for the values."}], "members": [{"member": "C49 TiSi₂ (Si site)", "r²SCAN": 1.12, "PBEsol": 0.88, "RPBE": 0.93, "optB86b-vdW": 0.86}, {"member": "TiSi (Si site)", "r²SCAN": 3.22, "PBEsol": 3.08, "RPBE": 2.92, "optB86b-vdW": 2.98}, {"member": "TiSi₂ (Si site)", "r²SCAN": 0.56, "PBEsol": 0.67, "RPBE": 0.58, "optB86b-vdW": 0.53}, {"member": "VSi₂ (Si site)"}, {"member": "CoSi (Si site)"}, {"member": "ZrSi₂ (Si site)", "r²SCAN": 1.36, "PBEsol": 1.18, "RPBE": 1.14, "optB86b-vdW": 1.12}, {"member": "NbSi₂ (Si site)", "r²SCAN": 0.82, "PBEsol": 0.84, "RPBE": 0.81, "optB86b-vdW": 0.81}, {"member": "MoSi₂ (Si site)", "note": "Its own record lists a doubt.", "r²SCAN": 0.72, "PBEsol": 0.72, "RPBE": 0.66, "optB86b-vdW": 0.65}, {"member": "CsCl-type RuSi (Si site)", "r²SCAN": 1.91, "PBEsol": 1.96, "RPBE": 1.76, "optB86b-vdW": 1.76}, {"member": "RhSi (Si site)", "r²SCAN": 1.08, "PBEsol": 1.05, "RPBE": 0.99, "optB86b-vdW": 1.03}, {"member": "TaSi₂ (Si site)", "r²SCAN": 0.86, "PBEsol": 0.87, "RPBE": 0.85, "optB86b-vdW": 0.85}, {"member": "WSi₂ (Si site)", "note": "Its own record lists a doubt.", "r²SCAN": 0.81, "PBEsol": 0.81, "RPBE": 0.75, "optB86b-vdW": 0.73}, {"member": "IrSi (Si site)", "r²SCAN": 1.33, "PBEsol": 1.32, "RPBE": 1.25, "optB86b-vdW": 1.31}]}, {"quantity": "the activation energy at a fixed concentration of vacancies, in eV", "methods_and_checks": [{"for": ["C49 TiSi₂ (Si site)", "TiSi (Si site)", "TiSi₂ (Si site)", "ZrSi₂ (Si site)", "NbSi₂ (Si site)", "MoSi₂ (Si site)", "CsCl-type RuSi (Si site)", "RhSi (Si site)", "TaSi₂ (Si site)", "WSi₂ (Si site)", "IrSi (Si site)"], "about": "Calculated in the DFT code at 0 K, at r²SCAN's structures, which began from a learned potential's search. The other methods are single points. In compounds, activation energies were on average 51% off the measured ones, and 9 of 10 were too high. That misses our mark for the values."}, {"for": ["VSi₂ (Si site)", "CoSi (Si site)"], "about": "The other methods are single points. In compounds, activation energies were on average 51% off the measured ones, and 9 of 10 were too high. That misses our mark for the values."}], "members": [{"member": "C49 TiSi₂ (Si site)", "r²SCAN": 0.86, "PBEsol": 0.65, "RPBE": 0.7, "optB86b-vdW": 0.64}, {"member": "TiSi (Si site)", "r²SCAN": 2.96, "PBEsol": 2.84, "RPBE": 2.68, "optB86b-vdW": 2.74}, {"member": "TiSi₂ (Si site)", "r²SCAN": 0.41, "PBEsol": 0.52, "RPBE": 0.43, "optB86b-vdW": 0.39}, {"member": "VSi₂ (Si site)"}, {"member": "CoSi (Si site)"}, {"member": "ZrSi₂ (Si site)", "r²SCAN": 1.25, "PBEsol": 1.08, "RPBE": 1.06, "optB86b-vdW": 1.03}, {"member": "NbSi₂ (Si site)", "r²SCAN": 0.65, "PBEsol": 0.67, "RPBE": 0.64, "optB86b-vdW": 0.65}, {"member": "MoSi₂ (Si site)", "note": "Its own record lists a doubt.", "r²SCAN": 0.5, "PBEsol": 0.53, "RPBE": 0.46, "optB86b-vdW": 0.46}, {"member": "CsCl-type RuSi (Si site)", "r²SCAN": 1.83, "PBEsol": 1.9, "RPBE": 1.71, "optB86b-vdW": 1.71}, {"member": "RhSi (Si site)", "r²SCAN": 0.98, "PBEsol": 0.95, "RPBE": 0.89, "optB86b-vdW": 0.94}, {"member": "TaSi₂ (Si site)", "r²SCAN": 0.68, "PBEsol": 0.69, "RPBE": 0.67, "optB86b-vdW": 0.67}, {"member": "WSi₂ (Si site)", "note": "Its own record lists a doubt.", "r²SCAN": 0.59, "PBEsol": 0.62, "RPBE": 0.54, "optB86b-vdW": 0.54}, {"member": "IrSi (Si site)", "r²SCAN": 1.23, "PBEsol": 1.23, "RPBE": 1.13, "optB86b-vdW": 1.2}]}, {"quantity": "the binding energy of the lowest pair of the guest and a vacancy, positive where they attract, in eV", "methods_and_checks": [{"for": ["C49 TiSi₂ (Si site)", "TiSi (Si site)", "TiSi₂ (Si site)", "ZrSi₂ (Si site)", "NbSi₂ (Si site)", "MoSi₂ (Si site)", "CsCl-type RuSi (Si site)", "RhSi (Si site)", "TaSi₂ (Si site)", "WSi₂ (Si site)", "IrSi (Si site)"], "about": "Calculated in the DFT code at 0 K, at r²SCAN's structures, which began from a learned potential's search. The other methods are single points. In compounds, activation energies were on average 51% off the measured ones, and 9 of 10 were too high. That misses our mark for the values."}, {"for": ["VSi₂ (Si site)", "CoSi (Si site)"], "about": "The other methods are single points. In compounds, activation energies were on average 51% off the measured ones, and 9 of 10 were too high. That misses our mark for the values."}], "members": [{"member": "C49 TiSi₂ (Si site)", "r²SCAN": 0.25, "PBEsol": 0.24, "RPBE": 0.23, "optB86b-vdW": 0.22}, {"member": "TiSi (Si site)", "r²SCAN": 0.26, "PBEsol": 0.24, "RPBE": 0.24, "optB86b-vdW": 0.23}, {"member": "TiSi₂ (Si site)", "r²SCAN": 0.15, "PBEsol": 0.15, "RPBE": 0.15, "optB86b-vdW": 0.14}, {"member": "VSi₂ (Si site)"}, {"member": "CoSi (Si site)"}, {"member": "ZrSi₂ (Si site)", "r²SCAN": 0.1, "PBEsol": 0.1, "RPBE": 0.07, "optB86b-vdW": 0.09}, {"member": "NbSi₂ (Si site)", "r²SCAN": 0.17, "PBEsol": 0.17, "RPBE": 0.17, "optB86b-vdW": 0.16}, {"member": "MoSi₂ (Si site)", "note": "Its own record lists a doubt.", "r²SCAN": 0.22, "PBEsol": 0.19, "RPBE": 0.2, "optB86b-vdW": 0.2}, {"member": "CsCl-type RuSi (Si site)", "r²SCAN": 0.09, "PBEsol": 0.06, "RPBE": 0.05, "optB86b-vdW": 0.04}, {"member": "RhSi (Si site)", "r²SCAN": 0.1, "PBEsol": 0.1, "RPBE": 0.1, "optB86b-vdW": 0.09}, {"member": "TaSi₂ (Si site)", "r²SCAN": 0.18, "PBEsol": 0.18, "RPBE": 0.18, "optB86b-vdW": 0.18}, {"member": "WSi₂ (Si site)", "note": "Its own record lists a doubt.", "r²SCAN": 0.22, "PBEsol": 0.19, "RPBE": 0.2, "optB86b-vdW": 0.19}, {"member": "IrSi (Si site)", "r²SCAN": 0.1, "PBEsol": 0.09, "RPBE": 0.12, "optB86b-vdW": 0.11}]}]}